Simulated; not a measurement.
{"formula": "Au2ZnSb", "space_group": "R-3m", "property": "Mössbauer parameters", "of": {"nucleus": "197Au"}, "method": {"name": "r²SCAN", "program": "dft", "known_error": "Those of linear gold(I) were 11 to 38% too small, and those of square-planar gold(III) up to 1.9 mm/s off, most of all where the measured one is near zero."}, "notes": ["Spin–orbit coupling is left out, which can move the gradients at and beside Au and Sb. In our tests it moved some heavy elements' by next to nothing, and Bi's in Bi₂Se₃ by over half.", "The line was fitted to shifts from −1.47 to +2.45 mm/s, so one outside that range may be further off."], "values": {"sites": {"Au": {"isomer_shift_mm_per_s": null, "quadrupole_splitting_mm_per_s": 0.4, "Vzz_1e21_V_per_m2": 3.78, "asymmetry": 0, "Vzz_axis": "along c"}}}, "structure": {"cell": {"a": 4.158, "c": 16.152}, "sites": [["Au", "6c", 0, 0, 0.267], ["Zn", "3a", 0, 0, 0], ["Sb", "3b", 0, 0, 0.5]], "relaxed_in": "r²SCAN", "starting_structure": "a calculated one from the Alexandria database"}, "ground_state": {"method": "r²SCAN", "program": "dft", "energy_above_hull_meV_per_atom": 117, "magnetic_order": "none"}, "notes_on_the_results": {"notes": ["The parameters are for atoms at rest. Velocities are for the γ ray of 77.3 keV. The splitting has the sign of eQVzz, for the ground level's tabulated quadrupole moment Q of +547 mb (Stone, IAEA, INDC(NDS)-0833, 2021).", "At Au the isomer shift comes out as +3.74 mm/s.", "By Löwdin's projections in the DFT code, Au's d orbitals hold 9.72 electrons, and dxy + dx²−y² − (dxz + dyz)/2 − dz² is −0.02, with z along the axis of Vzz. These counts move charge from anions to cations, so they compare only between sites with like neighbours, and to about 0.03 electron. A positive imbalance makes Vzz more positive, but uneven p orbitals, which aren't counted, often outweigh it.", "The isomer shift is against a source in Pt, from the density at the nucleus by a straight line that is fitted to the measured shifts of 12 sites. It misses those by nearly a fifth of their range, so the shift isn't given as a value."]}, "run_times": {"this_property": ["r²SCAN single point with electric field gradients (4 atoms, 16,000 k-points): 1.8 min on 4 vCPUs (Intel Xeon).", "r²SCAN single point with electric field gradients on a coarser k-mesh as a check (4 atoms, 5,292 k-points): 40 s on 4 vCPUs (Intel Xeon).", "r²SCAN single point (4 atoms, 2,560 k-points): 58 s on 4 vCPUs (Intel Xeon).", "Together these used 14 vCPU-minutes."]}}